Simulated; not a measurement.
{"film": "amorphous Ga–Zn oxide (Ga:Zn = 1:5)", "defect": "none", "method": "Plane-wave PAW DFT in VASP 6.6.1, with the potentials In_d, Ga_d_GW, Zn, O and H, at 450 eV, in a periodic amorphous cell of about 72 metal atoms, made self-consistent at the one k-point (¼, ¼, ¼). Each run begins with a rough one in PBEsol, which in a charged cell gives a BRMIX warning, as it starts from neutral atoms. Every run is a single point at a structure that r²SCAN relaxed in our DFT code, in a cell that a learned potential had quenched. r²SCAN and LAK are meta-GGAs, and HSE06 is a screened hybrid. A quadrupole coupling, as NMR sees it, is C_Q = eQV_zz/h, where V_zz is the largest principal value in size of the electric field gradient at the nucleus, with the atoms at rest and no spin. η is that tensor's asymmetry, from 0 to 1, and near 1 the sign of C_Q means little. Q is 2.85783 for ²H, −25.58 for ¹⁷O, 772 for ¹¹⁵In, 107 for ⁷¹Ga and 122 for ⁶⁷Zn, in mb (Pyykkö, Mol. Phys. 116, 1328, 2018), the last good to 8%. The cores are frozen, so their polarisation is left out. Semicore r²SCAN frees the s and p shells under the metals' d shells, with their _sv_GW potentials at 520 eV. In, Ga and Zn count as bonded to O within 2.65, 2.35 and 2.5 Å, and to H within 2.45, 2.2 and 2.25, and H to O within 1.3.", "film's_making": "The film is modelled by 7 cubic, periodic and stoichiometric cells of 150 atoms, with no surface and no hydrogen of their own. A learned potential cooled each from a melt, at 30 K/ps from 1,900 to 700 K, at no pressure. Most compositions were cooled more slowly, but those like this one then tend to crystallise. 1 more of this film's cells was dropped for beginning to crystallise. r²SCAN relaxed the cells to zero pressure, though a cube keeps a shear stress of about 1 GPa, and aged them: it put a vacancy (neutral, and +2) or a proton at each O, or a hydride beside each metal atom, relaxed, undid that and relaxed again, and kept any form that was over 0.04 eV lower with no O–O or metal–metal bond. A wider search can still find lower ones. A sputtered or ALD film isn't made so, and its structure may differ.", "known_errors": "Against PySCF's r²SCAN with all electrons in 11 small molecules, the gradients at In, Ga and Zn were on average 10 to 12% too small with the usual potentials, and 2 to 4% with semicore ones, which free the next s and p shells. With either they were about 4% too small at O, and 3% too large at H. In four cells of amorphous InGaZnO₄, semicore potentials raised In's by 10%, Ga's by 9% and Zn's by 4%. No value here is corrected for that. In five defects' cells with the usual potentials, a cutoff of 600 eV or four k-points moved an element's in r²SCAN by under 1% on average. No larger cell was tried, and no second code has repeated a film.", "lab_check": "Against seven measured couplings of Zn, Ga and O in crystalline oxides and hydroxides, r²SCAN's median miss was 20%, which misses our bar of 15%, LAK's 20% and HSE06's 18%. r²SCAN's were 20 to 26% too small at three Ga, 43% at the one Zn, and up to 17% too large at three O. With semicore potentials, which we tried afterwards, its median miss was 18%. We found none at In or H, or in a film.", "series": "Quadrupole couplings: perfect cells of amorphous Ga–Zn oxide (Ga:Zn = 1:5)", "cell": {"name": "cell 7", "atoms": "Ga12 Zn60 O78", "side_Å": 12.29, "film's_density_g/cm³": 5.27}, "⁷¹Ga": {"columns": "the atom (and its neighbours), its shortest and longest bonds in Å, C_Q in MHz in r²SCAN, LAK, HSE06 and semicore r²SCAN, and η in r²SCAN", "rows": ["0 (4 O) 1.82 1.90 6.8 6.8 6.9 7.3 0.71", "1 (4 O) 1.79 1.93 -22.7 -22.7 -23.8 -24.7 0.66", "2 (4 O) 1.82 1.87 7.8 7.9 8.3 -8.8 0.97", "3 (4 O) 1.82 1.88 13.5 13.4 14.1 14.6 0.79", "4 (4 O) 1.82 1.89 12.9 13.0 13.5 14.1 0.79", "5 (4 O) 1.80 1.93 34.3 34.4 35.5 37.5 0.47", "6 (4 O) 1.82 1.92 28.7 28.6 29.6 31.2 0.18", "7 (4 O) 1.83 1.89 -12.7 -12.6 -13.3 -14.1 0.74", "8 (5 O) 1.87 2.30 -14.9 -15.0 -15.4 -16.1 0.93", "9 (4 O) 1.82 1.88 9.4 9.4 9.8 10.5 0.49", "10 (4 O) 1.81 1.90 -9.8 -9.7 -10.3 -10.4 0.30", "11 (4 O) 1.82 1.89 11.8 11.9 12.2 13.7 0.42"], "mean_size_of_C_Q_MHz": {"all": {"r²SCAN": 15.4, "LAK": 15.4, "HSE06": 16.0, "semicore r²SCAN": 16.9}, "the 11 with 4 O": {"r²SCAN": 15.5, "LAK": 15.5, "HSE06": 16.1, "semicore r²SCAN": 17.0}}}, "⁶⁷Zn": {"columns": "the atom (and its neighbours), its shortest and longest bonds in Å, C_Q in MHz in r²SCAN, LAK, HSE06 and semicore r²SCAN, and η in r²SCAN", "rows": ["12 (4 O) 1.96 2.01 19.2 19.6 19.4 20.7 0.17", "13 (4 O) 1.94 2.06 -15.0 -15.3 -15.6 -15.7 0.75", "14 (4 O) 1.93 2.26 33.9 34.7 34.4 35.0 0.56", "15 (4 O) 1.99 2.05 29.7 30.4 30.1 31.9 0.49", "16 (4 O) 1.95 2.09 17.3 17.7 17.8 17.6 0.95", "17 (4 O) 1.92 2.06 -12.6 -12.8 -13.1 -12.9 0.73", "18 (4 O) 1.94 2.03 22.4 22.8 22.8 23.0 0.35", "19 (4 O) 1.96 2.17 26.5 27.1 26.8 27.3 0.20", "20 (4 O) 1.91 2.30 27.4 27.9 28.1 28.1 0.79", "21 (4 O) 1.96 2.15 -15.3 -15.6 -15.9 -15.1 0.38", "22 (4 O) 1.95 2.00 -15.9 -16.1 -16.4 -15.6 0.65", "23 (4 O) 1.87 2.13 25.2 25.6 25.7 26.0 0.42", "24 (4 O) 1.90 2.20 -33.1 -33.5 -34.7 -34.3 0.51", "25 (3 O) 1.81 2.04 48.4 48.8 49.5 50.8 0.89", "26 (4 O) 1.93 2.01 27.3 27.8 27.6 27.6 0.21", "27 (4 O) 1.88 2.10 -23.6 -24.0 -24.9 -25.0 0.70", "28 (4 O) 1.92 1.98 -15.6 -15.9 -16.4 -17.7 0.34", "29 (4 O) 1.96 2.09 18.4 18.9 18.7 19.5 0.15", "30 (4 O) 2.00 2.18 27.1 27.9 27.6 29.0 0.87", "31 (5 O) 1.94 2.16 19.8 20.1 19.9 20.2 0.67", "32 (5 O) 1.92 2.50 21.7 22.1 22.1 22.2 0.68", "33 (4 O) 1.87 2.27 39.1 39.9 39.6 40.2 0.62", "34 (4 O) 1.96 2.04 16.4 16.7 16.6 17.3 0.70", "35 (4 O) 1.94 2.00 10.0 10.3 10.2 10.1 0.46", "36 (4 O) 1.94 2.03 16.0 16.3 16.4 16.1 0.20", "37 (4 O) 1.91 2.17 28.3 28.9 28.9 28.9 0.47", "38 (4 O) 1.94 2.00 8.8 9.0 9.1 9.2 0.53", "39 (4 O) 1.91 2.08 -24.4 -24.8 -25.8 -25.9 0.50", "40 (5 O) 1.97 2.44 6.2 6.4 6.1 7.0 0.75", "41 (4 O) 1.93 2.00 21.2 21.5 21.5 22.0 0.48", "42 (4 O) 1.91 2.11 39.1 39.7 39.5 39.5 0.44", "43 (4 O) 1.94 2.00 -11.3 -11.4 -11.7 -11.0 0.76", "44 (4 O) 1.96 2.01 -10.9 -11.2 -11.5 -11.6 0.75", "45 (5 O) 1.94 2.41 28.6 29.3 29.5 29.2 0.72", "46 (4 O) 1.97 2.02 19.4 19.8 19.4 21.0 0.28", "47 (4 O) 1.94 1.97 -9.4 -9.6 -9.7 -10.4 0.69", "48 (4 O) 1.93 2.02 -16.9 17.2 -17.6 -16.2 0.98", "49 (4 O) 1.92 2.08 -22.0 -22.3 -23.1 -23.4 0.71", "50 (3 O) 1.82 1.96 54.8 55.4 55.7 57.1 0.63", "51 (4 O) 1.92 2.02 25.5 26.0 25.7 27.1 0.48", "52 (4 O) 1.95 1.99 14.0 14.3 14.1 14.9 0.27", "53 (5 O) 1.93 2.49 -29.0 -29.6 -30.0 -29.8 0.72", "54 (4 O) 1.93 2.09 -18.1 -18.4 -18.7 -19.1 0.69", "55 (4 O) 1.91 1.99 15.6 15.8 15.7 16.3 0.71", "56 (4 O) 1.87 2.09 -26.0 -26.2 -27.2 -25.9 0.57", "57 (4 O) 1.87 2.12 25.2 25.6 25.7 25.3 0.89", "58 (4 O) 1.93 2.03 14.4 14.6 14.6 15.8 0.28", "59 (4 O) 1.91 2.03 -17.7 -18.0 -18.6 -18.0 0.65", "60 (4 O) 1.90 2.07 23.4 23.9 24.1 23.5 0.89", "61 (4 O) 1.95 2.03 11.4 11.6 11.8 11.6 0.66", "62 (4 O) 1.93 2.08 28.5 29.1 28.6 30.1 0.48", "63 (4 O) 1.87 2.38 42.3 43.0 43.1 43.1 0.61", "64 (4 O) 1.95 1.99 13.2 13.4 13.4 13.1 0.68", "65 (4 O) 1.90 2.06 -12.2 -12.3 -12.7 -12.0 0.70", "66 (4 O) 1.91 2.05 22.3 22.5 22.6 23.3 0.70", "67 (4 O) 1.98 2.05 -16.3 -16.6 -16.8 -18.0 0.65", "68 (4 O) 1.96 2.14 21.4 21.9 -22.1 23.0 0.98", "69 (4 O) 1.90 2.00 -11.5 -11.7 -12.0 -12.7 0.86", "70 (4 O) 1.96 2.02 28.4 29.0 28.6 29.9 0.38", "71 (4 O) 1.94 2.10 25.7 26.1 -26.6 26.9 0.98"], "mean_size_of_C_Q_MHz": {"all": {"r²SCAN": 22.0, "LAK": 22.4, "HSE06": 22.5, "semicore r²SCAN": 22.8}, "the 53 with 4 O": {"r²SCAN": 21.0, "LAK": 21.4, "HSE06": 21.5, "semicore r²SCAN": 21.8}, "the 5 with 5 O": {"r²SCAN": 21.1, "LAK": 21.5, "HSE06": 21.5, "semicore r²SCAN": 21.7}}}, "¹⁷O": {"columns": "the atom (and its neighbours), its shortest and longest bonds in Å, C_Q in MHz in r²SCAN, LAK, HSE06 and semicore r²SCAN, and η in r²SCAN", "rows": ["72 (Zn4) 1.90 1.99 2.41 2.34 2.44 2.40 0.78", "73 (GaZn2) 1.82 1.96 5.26 4.94 5.42 5.25 0.40", "74 (Zn3) 1.92 1.98 3.65 3.51 3.73 3.63 0.11", "75 (Zn4) 1.96 2.02 -2.48 -2.37 -2.53 -2.46 0.19", "76 (GaZn2) 1.83 2.00 -1.85 -1.75 -1.97 -1.86 0.87", "77 (Ga2Zn) 1.83 2.07 5.48 5.16 5.62 5.49 0.74", "78 (Zn4) 1.93 2.09 2.42 2.28 2.51 2.41 0.70", "79 (Zn4) 1.91 2.49 -4.41 -4.31 -4.48 -4.38 0.44", "80 (Zn4) 1.96 2.03 -2.32 -2.25 -2.39 -2.30 0.46", "81 (GaZn3) 1.83 2.44 3.51 3.23 3.66 3.51 0.47", "82 (GaZn3) 1.85 2.33 -3.40 -3.22 -3.58 -3.40 0.38", "83 (Zn4) 1.96 2.06 3.57 3.35 3.68 3.55 0.48", "84 (Ga2Zn2) 1.82 2.50 -3.40 3.20 -3.59 -3.43 0.99", "85 (GaZn3) 1.83 2.14 2.45 2.30 2.56 2.45 0.40", "86 (GaZn3) 1.88 2.02 -3.34 -3.20 -3.48 -3.34 0.30", "87 (Zn3) 1.91 1.95 2.53 2.29 2.67 2.53 0.76", "88 (Ga2Zn2) 1.86 2.30 -3.49 -3.31 -3.63 -3.51 0.69", "89 (Zn4) 1.91 2.05 -2.14 -2.07 -2.18 -2.14 0.72", "90 (GaZn3) 1.87 2.04 -1.68 -1.57 -1.82 -1.68 0.94", "91 (Zn4) 1.94 2.12 -2.41 -2.27 -2.46 -2.41 0.44", "92 (GaZn3) 1.90 2.18 -4.05 -3.97 -4.16 -4.06 0.79", "93 (Zn4) 1.92 2.02 -1.27 -1.19 -1.31 -1.26 0.48", "94 (Zn4) 1.92 2.03 -2.20 -2.07 -2.26 -2.19 0.66", "95 (GaZn3) 1.90 2.15 2.83 2.75 2.92 2.83 0.93", "96 (Ga2Zn) 1.82 2.00 4.75 4.44 4.92 4.75 0.65", "97 (Ga2Zn) 1.84 1.95 4.86 -4.52 5.07 4.86 0.96", "98 (Zn4) 1.94 1.97 1.62 1.57 1.66 1.61 0.60", "99 (Zn3) 1.90 1.94 2.18 2.03 2.28 2.17 0.83", "100 (Zn3) 1.82 1.91 4.46 4.19 4.62 4.47 0.35", "101 (Zn4) 1.96 2.03 -2.59 -2.45 -2.66 -2.56 0.45", "102 (GaZn2) 1.82 1.96 5.00 4.57 5.20 5.00 0.49", "103 (GaZn3) 1.89 2.06 2.42 2.34 -2.50 2.42 0.98", "104 (Zn4) 1.93 2.01 -2.85 -2.79 -2.90 -2.83 0.69", "105 (Zn4) 1.94 2.11 2.02 1.92 2.04 2.00 0.97", "106 (GaZn3) 1.91 2.14 -2.52 -2.43 -2.66 -2.53 0.44", "107 (GaZn2) 1.80 1.95 6.11 5.84 6.23 6.11 0.64", "108 (GaZn2) 1.82 1.94 4.38 4.08 4.56 4.38 0.84", "109 (Zn4) 1.94 2.10 1.75 1.69 1.76 1.74 0.70", "110 (GaZn3) 1.88 2.01 1.43 1.39 1.49 1.43 0.85", "111 (Ga3) 1.87 1.93 4.67 4.41 4.81 4.68 0.38", "112 (Zn4) 1.95 1.97 1.14 1.16 1.16 1.13 0.46", "113 (Zn5) 1.98 2.20 2.23 2.15 2.31 2.21 0.82", "114 (Zn4) 1.93 2.08 3.97 3.79 4.10 3.96 0.65", "115 (Ga2Zn) 1.86 2.06 4.70 4.36 4.90 4.70 0.80", "116 (GaZn3) 1.89 2.10 -1.63 -1.58 -1.73 -1.65 0.37", "117 (Zn4) 1.91 2.08 -1.64 -1.52 -1.68 -1.63 0.27", "118 (GaZn3) 1.88 2.15 -2.01 -1.87 -2.15 -2.02 0.82", "119 (GaZn3) 1.89 2.17 -2.55 -2.42 -2.66 -2.57 0.78", "120 (Zn4) 1.96 2.09 -1.61 -1.50 -1.70 -1.62 0.86", "121 (Zn4) 1.83 2.02 1.63 1.66 -1.63 1.63 0.95", "122 (GaZn3) 1.90 2.13 -3.82 -3.69 -3.94 -3.81 0.65", "123 (Zn5) 1.94 2.26 2.43 2.27 2.54 2.42 0.40", "124 (Zn4) 1.94 2.16 2.55 2.39 2.63 2.53 0.49", "125 (GaZn3) 1.86 2.30 -2.97 -2.75 -3.13 -2.99 0.81", "126 (Zn4) 1.92 2.00 4.07 3.93 4.18 4.06 0.47", "127 (Zn4) 1.92 2.00 2.12 2.03 -2.17 2.11 0.97", "128 (Zn4) 1.93 1.97 1.06 1.04 1.09 1.05 0.32", "129 (GaZn2) 1.81 1.99 3.88 3.67 3.98 3.88 0.68", "130 (GaZn2) 1.81 1.93 3.82 3.52 4.00 3.82 0.66", "131 (GaZn3) 1.82 2.38 3.81 3.60 3.91 3.80 0.56", "132 (Zn4) 1.88 2.07 2.90 2.77 2.98 2.89 0.57", "133 (Ga3) 1.87 1.92 4.42 4.17 4.52 4.43 0.44", "134 (Zn4) 1.97 1.98 -1.79 -1.70 -1.83 -1.77 0.30", "135 (Zn4) 1.95 2.03 -1.64 -1.56 -1.73 -1.64 0.76", "136 (Zn4) 1.81 2.41 3.66 3.48 3.74 3.65 0.68", "137 (GaZn2) 1.79 1.95 -3.75 -3.52 -3.94 -3.76 0.90", "138 (Zn5) 1.95 2.27 -3.21 -3.09 -3.32 -3.19 0.94", "139 (Ga2Zn) 1.86 1.92 6.15 5.78 6.35 6.17 0.58", "140 (Zn4) 1.93 2.04 2.47 2.28 2.57 2.47 0.77", "141 (GaZn2) 1.82 1.97 3.82 3.57 3.94 3.82 0.48", "142 (Zn4) 1.94 1.99 2.11 2.06 2.14 2.08 0.65", "143 (Zn4) 1.87 2.05 2.65 2.48 2.76 2.66 0.70", "144 (Zn4) 1.95 2.03 2.83 2.75 2.85 2.81 0.47", "145 (Zn4) 1.93 2.03 -1.85 -1.81 -1.89 -1.85 0.12", "146 (Ga2Zn) 1.84 1.94 5.44 5.05 5.65 5.45 0.72", "147 (Zn4) 1.96 2.03 -2.32 -2.26 -2.36 -2.30 0.75", "148 (GaZn2) 1.84 2.00 3.46 3.31 3.57 3.46 0.75", "149 (GaZn2) 1.87 1.95 4.62 4.32 4.80 4.62 0.68"], "mean_size_of_C_Q_MHz": {"all": {"r²SCAN": 3.06, "LAK": 2.9, "HSE06": 3.17, "semicore r²SCAN": 3.06}, "the 23 with 3 metals": {"r²SCAN": 4.31, "LAK": 4.04, "HSE06": 4.47, "semicore r²SCAN": 4.32}, "the 52 with 4 metals": {"r²SCAN": 2.53, "LAK": 2.42, "HSE06": 2.62, "semicore r²SCAN": 2.53}, "the 3 with 5 metals": {"r²SCAN": 2.62, "LAK": 2.5, "HSE06": 2.72, "semicore r²SCAN": 2.61}}}, "run_times": ["r²SCAN ground state, with core levels and field gradients, in VASP (150 atoms): 501 s on 16 vCPUs (Intel Xeon).", "LAK ground state, with core levels and field gradients, in VASP (150 atoms): 666 s on 16 vCPUs (AMD EPYC).", "HSE06 ground state, with core levels and field gradients, in VASP (150 atoms): 2,219 s on 16 vCPUs (Intel Xeon).", "semicore r²SCAN ground state, with core levels and field gradients, in VASP (150 atoms): 2,112 s on 16 vCPUs (Intel Xeon)."]}